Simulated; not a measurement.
{"formula": "Tl4AgNp3O12", "space_group": "Im-3m", "property": "relaxed structure and formation energy", "method": {"name": "r²SCAN+U (U = 1 eV on Np)", "program": "dft", "known_error": "On 18 oxides and halides of Np and Pu in our tests, each left out of the fit of its elements' energies, it missed measured formation enthalpies by 0.04 eV per atom on average, but, partly against estimated enthalpies, it put some halides 0.05 to 0.27 too low."}, "notes": ["A learned potential took the relaxation's first steps, and DFT finished it. No distortion of lower symmetry was looked for, except any that an order of spins or orbitals brings, so the crystal may be unstable against one.", "The values with spin–orbit coupling rest on a further run, with no atom moved and the spins started along c. All the others leave it out.", "The hull is built from a list of measured and predicted phases of these elements, in the same method. Most of those were relaxed by a learned potential and then loosely by DFT, which in a few left the potential's cell as it was.", "The energies of the metals with a U, and of O₂, F₂ and Cl₂, each have a shift that is fitted to measured formation enthalpies.", "The states at the Fermi level are averaged over about 0.1 eV.", "A label such as O1 counts that element's sites, in the structure's order.", "The formation energy is relative to hcp Tl, fcc Ag, Np's fitted energy and O₂'s fitted energy.", "Our list of phases has no other structure of this formula, so none was compared.", "The moments on neptunium are the spins alone, without the orbital moment, which opposes the spin and is usually as large or larger. The real moments on neptunium, and their order, may be quite different, or they may vanish.", "Neptunium has no stable isotope, so this crystal is radioactive.", "The formation energy isn't corrected for spin–orbit coupling.", "r²SCAN+U can choose the wrong magnetic order, or give one to a crystal that really has none."], "caution": "Some of these results are doubtful; see the notes after them.", "structure": {"cell": {"a": 8.611}, "sites": [["Tl", "8c", 0.25, 0.25, 0.25], ["Ag", "2a", 0, 0, 0], ["Np", "6b", 0, 0.5, 0.5], ["O", "12d", 0.25, 0, 0.5], ["O", "12e", 0.2782, 0, 0]], "relaxed_in": "r²SCAN+U (U = 1 eV on Np)", "before_relaxation": {"source": "a calculated one from the Alexandria database", "space_group": "Im-3m", "cell": {"a": 8.741}, "sites": [["Tl", "8c", 0.25, 0.25, 0.25], ["Ag", "2a", 0, 0, 0], ["Np", "6b", 0, 0.5, 0.5], ["O", "12d", 0.25, 0, 0.5], ["O", "12e", 0.2835, 0, 0]]}}, "values": {"formation_energy_eV_per_atom": -2.046, "energy_above_hull_meV_per_atom": 48, "band_gap_eV": 0.0, "states_at_fermi_level_per_eV_per_atom": 0.28, "unenhanced_sommerfeld_coefficient_mJ_per_K2_per_mol_of_atoms": 0.65, "density_g_per_cm3": 9.51, "volume_Å3_per_atom": 15.96, "magnetic_order": "antiferromagnetic", "kind_of_order_is_decided_in_this_method": true, "net_moment_μB_per_formula_unit": 0.0, "band_gap_with_spin_orbit_eV": 0.0, "states_at_fermi_level_with_spin_orbit_per_eV_per_atom": 0.26, "dimensions_of_bonding": 3, "is_polar": false, "nearest_neighbours_Å": {"Np–O": 1.91, "Ag–O": 2.4, "Tl–O": 3.04}, "neighbours": {"Tl": "12 O (6 at 3.04 and 6 at 3.05 Å) [TlO₁₂ cuboctahedron]", "Ag": "6 O at 2.40 Å [AgO₆ octahedron]", "Np": "6 O (2 at 1.91 and 4 at 2.15 Å, the nearest two 180° apart) [NpO₆ octahedron, uneven bonds]", "O1": "2 Np at 2.15 Å (180° apart) and 4 Tl at 3.04 Å", "O2": "1 Np at 1.91 Å, 1 Ag at 2.40 Å and 4 Tl at 3.05 Å"}, "shortest_distances_of_other_pairs_Å": {"Tl–Ag": 3.73, "Tl–Np": 3.73}, "lowest_mixture_of_other_formulas": [{"formula": "Tl2Np2O7", "space_group": "Imma", "share_of_atoms": 0.825, "formation_energy_eV_per_atom": -2.406, "structure_is_by_analogy": true}, {"formula": "Tl2O3", "space_group": "Ia-3", "share_of_atoms": 0.125, "formation_energy_eV_per_atom": -0.872, "structure_is_from": "the Materials Project"}, {"formula": "Ag", "share_of_atoms": 0.05}], "energy_above_that_mixture_meV_per_atom": 48}, "notes_on_the_results": {"notes": ["Through its 12 O, Tl shares faces with 6 Tl, 2 Ag and 6 Np, and corners with 12 Tl. Through its 6 O, Ag shares faces with 8 Tl, and corners with 6 Np. Through its 6 O, Np shares faces with 8 Tl, and corners with 2 Ag and 4 Np (Np–O–Np 180°).", "Occupations of the f shells' natural orbitals, out of 1 for each spin, with U = 1 eV on Np: Np, majority 0.99, 0.51, 0.30 × 2, 0.16 × 2, 0.10 and minority 0.34, 0.22 × 2, 0.14 × 2, 0.09, 0.01. These 5f orbitals are found without spin–orbit coupling, which would mix them, so the real states are combinations of them.", "The electrons with a U may settle in several states, and this is the lowest that a search found in this cell.", "Its Fermi level lies about 0.2 eV below a gap of about 1.7 eV, with 2 holes between them for every 40 atoms. A functional without exact exchange, or a high symmetry, can spread out a carrier that the real crystal traps.", "The crystal comes out as a metal with its U, which suits insulators: a U favours moments, and an order of charges or orbitals that would open a gap can be missed."]}, "run_times": {"relaxation_and_ground_state": ["The learned potential PET-OMat, first guess at the structure, which DFT may not use (20 atoms): 8 s on 4 vCPUs (Intel Xeon).", "r²SCAN+U single point, 7 runs: from 21 s (20 atoms, 3×3×3 k-mesh, spin-polarised) to 56 s (20 atoms, 5×5×5 k-mesh, spin-polarised, light settings) on 4 vCPUs (Intel Xeon), summing to 4.4 min.", "r²SCAN+U single point, 7 runs (spin-polarised): from 14 s (20 atoms, 3×3×3 k-mesh) to 57 s (40 atoms, 128 k-points) on 16 vCPUs (Intel Xeon), summing to 4.0 min.", "r²SCAN+U search for the lowest filling of the orbitals, 2 runs (spin-polarised, light settings): 23 s (40 atoms, 4 k-points) and 2.2 min (20 atoms, 2×2×2 k-mesh) on 4 vCPUs (Intel Xeon).", "r²SCAN+U relaxation (20 atoms, 5×5×5 k-mesh, spin-polarised, 6 steps): 78 s on 16 vCPUs (Intel Xeon).", "r²SCAN+U single point with band energies (40 atoms, 128 k-points, bands at 36 k-points, spin-polarised): 2.0 min on 16 vCPUs (Intel Xeon).", "r²SCAN+U single point with density of states (40 atoms, 32 k-points, 256-point k-mesh for the density of states, spin-polarised): 39 s on 16 vCPUs (Intel Xeon).", "r²SCAN+U+SOC single point with density of states (40 atoms, 32 k-points, 256-point k-mesh for the density of states): 15 min on 32 vCPUs (Intel Xeon).", "Together these used 11 vCPU-hours."]}}